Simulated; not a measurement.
{"formula": "Sr8Rh3RuO16", "space_group": "I-4", "property": "Bader charges", "method": {"name": "r²SCAN, with Bader's analysis of the density", "program": "our DFT code", "known_error": "In our tests on over 100 crystals, our DFT code's and VASP's mean charges of an element differed by 0.01 e in the median, and by about 0.3 e at most, in perchlorates, where our DFT code's match a calculation with all the electrons."}, "notes": ["Sites are numbered by element in the order of the structure's list, and are given only where an element's atoms differ by 0.05 e or more.", "A Bader charge is not an oxidation state: in a salt it's usually smaller, and in an alloy it also counts how the atoms share the space.", "Our own script averages the atoms' charges, and gives any maximum of the density on a bond between two like atoms of a non-metal or metalloid to those atoms.", "Electrons between the atoms, as in an electride, count as an atom's unless the density has a maximum there.", "The remaining notes are on the crystal's structure and ground state.", "Without a U, r²SCAN can turn an insulating oxide or halide with moments into a metal.", "The ground state leaves out spin–orbit coupling, which is strong on Rh and Ru, and can change or remove the moments, and with them the order and any gap.", "r²SCAN can give a metal moments that are too large, or that the real one lacks, and can choose the wrong order."], "caution": "The crystal's structure or ground state is in some doubt; see the notes after the results.", "values": {"mean_charges_e": {"Sr": 1.6, "Rh": 1.54, "Ru": 2.01, "O": -1.21}, "charges_of_unlike_sites_e": {"Rh1": 1.58, "Rh2": 1.58, "Rh3": 1.46, "O1": -1.31, "O2": -1.31, "O3": -1.33, "O4": -1.31, "O5": -1.13, "O6": -1.09}, "mean_basin_volumes_Å3": {"Sr": 16.3, "Rh": 10.7, "Ru": 9.7, "O": 13.2}}, "structure": {"cell": {"a": 5.458, "c": 25.783}, "sites": [["Sr", "4e", 0, 0, 0.1755], ["Sr", "4e", 0, 0, 0.3245], ["Sr", "4f", 0, 0.5, 0.074], ["Sr", "4f", 0, 0.5, 0.5734], ["Rh", "2a", 0, 0, 0], ["Rh", "2b", 0, 0, 0.5], ["Rh", "2c", 0, 0.5, 0.25], ["Ru", "2d", 0, 0.5, 0.75], ["O", "4e", 0, 0, 0.08], ["O", "4e", 0, 0, 0.42], ["O", "4f", 0, 0.5, 0.1693], ["O", "4f", 0, 0.5, 0.6714], ["O", "8g", 0.2037, 0.2124, 0.75], ["O", "8g", 0.2019, 0.2981, 0]], "relaxed_in": "r²SCAN", "starting_structure": "a calculated one from the Materials Project"}, "ground_state": {"method": "r²SCAN", "program": "our DFT code", "energy_above_hull_meV_per_atom": 0, "magnetic_order": "ferromagnetic", "kind_of_order_is_decided_in_this_method": false}, "notes_on_the_results": {"notes": ["The remaining notes are on the crystal's structure and ground state.", "The magnetic order is undecided, since the lowest states are too close to rank with confidence."]}, "run_times": {"this_property": ["Our DFT code, r²SCAN single point with Bader charges (28 atoms, 392 k-points, spin-polarised): 3.0 min on 16 vCPUs (AMD EPYC)."]}}